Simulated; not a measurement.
{"formula": "MgHgSe2", "space_group": "Pmn2_1", "property": "piezoelectric response", "method": {"name": "r²SCAN+rVV10, from the Berry phases and stresses of strained cells, the Born charges and the vibrations at Γ, at 0 K, with the response to a field in r²SCAN", "program": "our DFT code", "known_error": "In our tests of r²SCAN on three crystals like wurtzite, d₃₃ was 2 to 20% from the measured one, and a soft crystal's coefficients, or those whose electrons' and atoms' parts largely cancel, can be much further off."}, "notes": ["The coefficients are the independent ones of one domain, in Voigt's notation, with x along a and y in the plane of a and b. e is for a held strain, and d for a free crystal. Both change sign in the inverted crystal.", "The values leave out spin–orbit coupling.", "The remaining notes are on the crystal's structure and ground state.", "Without spin–orbit coupling, a narrow gap in r²SCAN+rVV10 of a compound of Sb, Te, Hg or Tl can be too wide as well as too narrow."], "caution": "Some of these results are doubtful; see the notes after them.", "structure": {"cell": {"a": 4.28, "b": 8.49, "c": 6.04}, "sites": [["Mg", "2a", 0, 0.1226, 0], ["Hg", "2a", 0, 0.6329, 0.0058], ["Se", "2a", 0, 0.3696, 0.2439], ["Se", "2a", 0, 0.8865, 0.266]], "relaxed_in": "r²SCAN+rVV10", "starting_structure": "a calculated one from the Alexandria database"}, "values": {"largest_longitudinal_e_C_per_m2": 0.38, "largest_longitudinal_d_pC_per_N": 9.1, "largest_shear_d_pC_per_N": 16.0, "size_of_hydrostatic_d_pC_per_N": 0.9, "largest_longitudinal_g_mV_m_per_N": 82.1, "largest_thickness_coupling_k2_percent": 1.8, "largest_shear_thickness_coupling_k2_percent": 4.4, "largest_clamped_film_e31f_C_per_m2": 0.43, "largest_harvesting_figure_GPa": 1.6, "e_C_per_m2": {"e15": -0.27, "e24": 0.31, "e31": -0.33, "e32": 0.3, "e33": 0.13}, "d_pC_per_N": {"d15": -12.2, "d24": 14.6, "d31": -10.2, "d32": 4.4, "d33": 6.7}, "elastic_constants_GPa": {"C11": 77.1, "C12": 32.3, "C13": 47.1, "C22": 74.8, "C23": 44.7, "C33": 61.5, "C44": 21.6, "C55": 22.2, "C66": 7.9}}, "ground_state": {"method": "r²SCAN+rVV10", "program": "our DFT code", "energy_above_hull_meV_per_atom": 35, "magnetic_order": "none"}, "repeats": [{"of": "piezoelectricity", "report": ["Piezoelectricity: no result. In r²SCAN+rVV10 the least direct gap is only 0.89 eV, and under 1 eV VASP's response needs more k-points than we give it time for."]}], "notes_on_the_results": {"notes": ["The longitudinal e is largest in size along (x, y, z) = (0.00, 0.78, 0.62), at +0.38 C/m². Of that, −0.73 comes from the electrons with the atoms held, and +1.11 from the atoms' shifts.", "A plate's most nearly longitudinal thickness vibration has a coupling k² of up to 1.8%, with the plate's normal along (x, y, z) = (0.00, 0.79, 0.62). Along it, the static permittivity with the cell held is 11.7, and the stiffness against stretching is 79 GPa. A shear thickness vibration's k² is up to 4.4%, with the normal along b. Its motion is along (x, y, z) = (0.00, 0.00, 1.00), with an e of 0.31 C/m² in size and a stiffness at zero field of 21.6 GPa. The static permittivity along that normal is 11.1.", "In a film that its substrate holds in the plane, the transverse coefficient e₃₁,f, which is the charge on its faces for a stretch in the plane, is up to 0.43 C/m² in size, with the film's normal along c. With that normal, e₃₁,f is −0.43 C/m² for a stretch along (x, y, z) = (1.00, 0.00, 0.00), against +0.20 for one across that. Of the −0.43, +0.63 comes from the electrons with the atoms held, and −1.06 from the atoms' shifts. The harvesting figure e₃₁,f²/ε is up to 1.6 GPa, with the normal along c, where the film's relative permittivity is 12.7.", "In size, the largest longitudinal d is 9.1 pC/N, along (x, y, z) = (0.00, 0.70, 0.72). The largest voltage coefficient g of a plate with electrodes on its faces, which is d over the free crystal's permittivity, both along its normal, is 82.1 mV m/N, along (x, y, z) = (0.00, 0.73, 0.69). The largest shear coefficient of any cut is 16.0 pC/N in size, with the field along (x, y, z) = (0.52, 0.33, 0.79), and the shear in a plane that contains the field. The hydrostatic coefficient, which is the polarisation that an equal pressure on all sides gives, is 0.9 pC/N in size. For a field along the polar axis, in whichever sense gives the larger result, the least of the three principal strain coefficients is −6.7 pC/N.", "The lowest vibration at Γ, at 18 cm⁻¹, is too near zero to tell whether the crystal would distort."]}, "run_times": {"this_property": ["Our DFT code, r²SCAN+rVV10 finite-difference Γ-point phonons with their ground state (8 atoms, 108 k-points): 7 s on one H100 GPU.", "Our DFT code, r²SCAN DFPT permittivity and Born charges with their ground state (8 atoms, 108 k-points, 256-point k-mesh for the density and further k-points of its own for the field's response): 4.6 min on 4 vCPUs (Intel Xeon Platinum 8488C).", "Our DFT code, r²SCAN+rVV10 single point with Berry-phase polarisation, 4 runs (8 atoms, 528 k-points): 2.1 to 3.6 min each on 4 vCPUs, summing to 11 min.", "Our DFT code, r²SCAN+rVV10 single point with Berry-phase polarisation, 3 runs (8 atoms, 528 k-points): 71 to 79 s each on 16 vCPUs (Intel Xeon), summing to 3.8 min.", "Together these used 2.1 vCPU-hours and 7 s of an H100."]}}